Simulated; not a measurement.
{"formula": "LaVO4", "space_group": "I4_1/amd", "property": "spin–orbit splittings at the band edges", "method": {"name": "r²SCAN with spin–orbit coupling", "program": "dft", "known_error": "In our tests on 11 semiconductors with no atom heavier than tellurium, r²SCAN's split-off energies were typically 5% under the measured ones (in Carrier and Wei, arXiv:cond-mat/0403409), while its gaps are usually too narrow, and its spin splittings have had only one test against measurement (Sakano et al., arXiv:1205.3005)."}, "notes": ["The bands, and so the gap, were made self-consistent with spin–orbit coupling, with no atom moved.", "The crystal has an inversion, which with time reversal keeps every level twofold, so no band's spins are split.", "Coordinates of k are in the reciprocal axes of the conventional cell.", "The remaining notes are on the crystal's structure and ground state.", "In our tests on thirteen oxides of pentavalent V, the gap in r²SCAN was from 13% narrower than the measured one to 30% wider, and more often wider."], "structure": {"origin_choice": 2, "cell": {"a": 7.468, "c": 6.542}, "sites": [["La", "4a", 0, 0.75, 0.125], ["V", "4b", 0, 0.25, 0.375], ["O", "16h", 0, 0.0731, 0.2087]], "relaxed_in": "r²SCAN", "starting_structure": "a calculated one from the Materials Project"}, "values": {"r²SCAN_gap_without_the_coupling_eV": 3.45, "r²SCAN_gap_with_the_coupling_eV": 3.45, "valence_top_at": "zone-boundary point k = (0.5, 0, 0.5)", "conduction_bottom_at": "Γ", "valence_spin_splitting_meV": 0, "valence_spin_splitting_coefficient_α_eV_Å": 0, "conduction_spin_splitting_meV": 0, "conduction_spin_splitting_coefficient_α_eV_Å": 0}, "measured": ["Measured on LaVO4 (monoclinic monazite, P21/c): band gap 3.4 eV (powder, 300 K, diffuse reflectance).", "Measured on LaVO4 (monoclinic monazite, P21/c): band gap 3.5 eV (powder).", "Measured on LaVO4 (P21/c): optical gap 3.4 eV (roughly, from a Tauc plot that assumes an indirect gap, at room temperature, by diffuse reflectance, on a polycrystal)."], "ground_state": {"method": "r²SCAN", "program": "dft", "energy_above_hull_meV_per_atom": 0, "magnetic_order": "none"}, "notes_on_the_results": {"notes": ["Without the coupling, neither edge is a threefold level that lies clear of the other bands, so no split-off energy is given."]}, "run_times": {"this_property": ["r²SCAN+SOC single point with band energies (12 atoms, 45 k-points, with a search for the band edges): 32 s on 16 vCPUs (AMD EPYC)."]}}